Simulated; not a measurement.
{"material": "amorphous Nd₀.₅Zn₀.₅O₀.₉₁N₀.₂₃ on monolayer WSe₂", "family": "amorphous insulators on monolayer channels", "design": {"channel": "WSe2", "host": "Zn", "guest": "Nd", "share": 0.5, "nitrogen": 0.2}, "what": "one cell of amorphous Nd₀.₅Zn₀.₅O₀.₉₁N₀.₂₃", "formula": "Nd26Zn26N12O47", "method": "Quenched from the melt with the learned potential PET-MAD, which also gave the vibrations, and relaxed with its cell in r²SCAN (our DFT code). The gap with vibrations is from one snapshot, so its difference from the gap at rest is noisy. A gap is at Γ. It passes over one filled level for every 20 anions, and up to as many empty ones that are spread over fewer than ten atoms. The optical permittivity is from r²SCAN in VASP.", "check_against_measurements": {"summary": "This method failed its check, against 20 barriers for holes by photoemission on MoS₂ and WS₂ of one or more layers. A change of insulator was 1.31 eV off (root mean square), where 0.5 was allowed and predicting no change gives 1.28. The values were 1.0 eV off, and the worst, one each of TiO₂ and ZnO, 2.5 eV. Three changes of channel on silica were 0.95 eV off, against 0.57. Six conduction edges by internal photoemission were from 0.4 eV too low to 1.4 eV too high. These figures are from before hydrogen was tethered to the anions in the melt. The channel's gap, which the barrier for electrons subtracts, is unchecked, as are the density, the permittivity and the bonds.", "properties": {}}, "known_limit": "Where our DFT code holds a lanthanide's 4f shell in the core, it uses pslibrary's PAW files with an added f projector. That projector was set by agreement with VASP, so a repeat in VASP isn't wholly independent.", "caveats": ["The learned potential treated Nd as La. DFT has Nd with its 4f shell in the core, so the edges leave out any 4f levels.", "By our own rule, a cell is partly crystallised if its cations' strongest Bragg peak is over half a perfect crystal's. Glassy ones have 0.15 to 0.4 of it, and some lie between.", "The hybrid's gaps of these glasses can miss those of real films by about 2 eV either way. Silica's is 9.9 eV against a measured 8.9 (Afanas'ev and Stesmans, 2000)."], "quench_ps": 14.4, "partly_crystallised": false, "density_g_cm3": 6.221, "optical_permittivity_zz": 4.678, "gap_ev": {"r2scan": 2.112, "hse06": 2.938, "dielectric_dependent_pbe0": 3.383, "dielectric_dependent_pbe0_with_vibrations": 3.149}, "cations": {"Nd": {"anions_around": 6.308, "median_bond_angstrom": 2.436}, "Zn": {"anions_around": 3.385, "median_bond_angstrom": 1.961}}, "largest_force_left_ev_angstrom": 0.091, "structure_from_learned_potential": {"lattice_angstrom": [[12.124, 0.0, 0.0], [0.0, 12.124, 0.0], [0.0, 0.0, 12.124]], "sites_fractional": [["O", 0.6661, 0.9246, 0.3315], ["O", 0.6875, 0.5879, 0.1147], ["O", 0.4465, 0.2642, 0.6071], ["Nd", 0.2789, 0.4253, 0.492], ["O", 0.2383, 0.0324, 0.9743], ["Zn", 0.7368, 0.6901, 0.9856], ["Nd", 0.1222, 0.3872, 0.8567], ["O", 0.0341, 0.6943, 0.3661], ["Zn", 0.1033, 0.836, 0.3564], ["Zn", 0.6532, 0.082, 0.7627], ["Zn", 0.4997, 0.5656, 0.9267], ["O", 0.0851, 0.4407, 0.4769], ["N", 0.7839, 0.7021, 0.3434], ["N", 0.4181, 0.5405, 0.0897], ["O", 0.3136, 0.1111, 0.205], ["Zn", 0.5702, 0.4864, 0.1225], ["Nd", 0.8798, 0.2019, 0.6893], ["Zn", 0.2802, 0.0182, 0.3445], ["O", 0.4051, 0.8104, 0.6407], ["Zn", 0.3893, 0.1749, 0.4786], ["O", 0.7889, 0.1284, 0.8558], ["Nd", 0.0198, 0.0324, 0.4759], ["Nd", 0.8636, 0.4824, 0.0908], ["Nd", 0.8482, 0.5758, 0.7546], ["O", 0.8949, 0.0278, 0.0632], ["O", 0.9332, 0.6049, 0.5786], ["O", 0.2836, 0.5706, 0.351], ["Zn", 0.9105, 0.6998, 0.2466], ["Nd", 0.0728, 0.9753, 0.1115], ["Zn", 0.8343, 0.8958, 0.6611], ["N", 0.4103, 0.0206, 0.4589], ["O", 0.1608, 0.1289, 0.3819], ["Nd", 0.6427, 0.7495, 0.2129], ["O", 0.8963, 0.7776, 0.7608], ["N", 0.515, 0.4301, 0.8244], ["O", 0.6999, 0.9269, 0.7396], ["Zn", 0.2445, 0.8001, 0.173], ["N", 0.2192, 0.7692, 0.0336], ["Nd", 0.1067, 0.0263, 0.8078], ["N", 0.3134, 0.2729, 0.9677], ["O", 0.0085, 0.3856, 0.0139], ["Nd", 0.5959, 0.5848, 0.4742], ["N", 0.487, 0.7017, 0.3377], ["O", 0.9946, 0.6414, 0.1342], ["O", 0.9272, 0.2168, 0.4785], ["Zn", 0.6895, 0.2681, 0.222], ["Nd", 0.2827, 0.5983, 0.7521], ["Nd", 0.1083, 0.5325, 0.2696], ["Nd", 0.6155, 0.2553, 0.5035], ["O", 0.6887, 0.4218, 0.4596], ["O", 0.1949, 0.6337, 0.5817], ["O", 0.7767, 0.3563, 0.971], ["Zn", 0.594, 0.9131, 0.0154], ["O", 0.1725, 0.7712, 0.7886], ["Nd", 0.4246, 0.0804, 0.0633], ["Nd", 0.8364, 0.9295, 0.9052], ["O", 0.0719, 0.1635, 0.1139], ["O", 0.1461, 0.8809, 0.5121], ["Zn", 0.0769, 0.5194, 0.6138], ["Zn", 0.2046, 0.1997, 0.0481], ["O", 0.8323, 0.2204, 0.1896], ["O", 0.9981, 0.9467, 0.2965], ["Zn", 0.7801, 0.8562, 0.4057], ["Zn", 0.4734, 0.3121, 0.2607], ["Nd", 0.0546, 0.6936, 0.9414], ["Nd", 0.3166, 0.7311, 0.4732], ["Zn", 0.4019, 0.5953, 0.2464], ["O", 0.027, 0.8987, 0.9364], ["N", 0.5696, 0.3317, 0.1459], ["O", 0.8874, 0.862, 0.5161], ["O", 0.6378, 0.6428, 0.8691], ["Zn", 0.3608, 0.9598, 0.6003], ["O", 0.4932, 0.917, 0.8987], ["Nd", 0.5624, 0.7899, 0.7602], ["Zn", 0.8946, 0.6857, 0.4562], ["O", 0.4083, 0.6912, 0.87], ["O", 0.1664, 0.3534, 0.2574], ["Zn", 0.3391, 0.4155, 0.0209], ["O", 0.8717, 0.6129, 0.9416], ["O", 0.9386, 0.4337, 0.2833], ["O", 0.9662, 0.011, 0.6753], ["Zn", 0.3131, 0.6435, 0.0219], ["Zn", 0.4269, 0.4128, 0.6861], ["O", 0.493, 0.91, 0.1529], ["N", 0.2632, 0.3986, 0.7069], ["Nd", 0.6161, 0.2765, 0.9429], ["N", 0.7293, 0.8404, 0.048], ["Nd", 0.9106, 0.2166, 0.993], ["O", 0.6664, 0.6255, 0.646], ["O", 0.4338, 0.5379, 0.5684], ["O", 0.224, 0.5343, 0.9368], ["O", 0.526, 0.1504, 0.8295], ["O", 0.8798, 0.3923, 0.6733], ["Nd", 0.0548, 0.7682, 0.6381], ["Nd", 0.0112, 0.2502, 0.2837], ["Zn", 0.4244, 0.8382, 0.2725], ["Nd", 0.8895, 0.416, 0.4793], ["O", 0.7041, 0.16, 0.6294], ["Nd", 0.3112, 0.8679, 0.8828], ["O", 0.0384, 0.199, 0.8312], ["Zn", 0.6024, 0.5273, 0.7447], ["O", 0.6206, 0.0887, 0.0583], ["O", 0.2808, 0.0285, 0.7196], ["Zn", 0.2644, 0.2363, 0.2933], ["Zn", 0.55, 0.0222, 0.3811], ["Nd", 0.7496, 0.0349, 0.1851], ["O", 0.6338, 0.1562, 0.333], ["N", 0.2638, 0.8567, 0.3094], ["Nd", 0.357, 0.2048, 0.775], ["N", 0.3887, 0.2998, 0.3818], ["O", 0.0549, 0.5595, 0.77]]}, "structure_after_r2scan": {"lattice_angstrom": [[11.908, 0.052, 0.558], [0.052, 12.09, 0.123], [0.558, 0.123, 11.838]], "sites_fractional": [["O", 0.7018, 0.9259, 0.3335], ["O", 0.6806, 0.5932, 0.1375], ["O", 0.4996, 0.2494, 0.599], ["Nd", 0.2489, 0.4273, 0.5091], ["O", 0.2371, 0.0315, 0.955], ["Zn", 0.7301, 0.6929, 0.0006], ["Nd", 0.145, 0.3822, 0.8873], ["O", 0.0574, 0.6565, 0.3641], ["Zn", 0.1063, 0.8032, 0.3466], ["Zn", 0.6609, 0.0921, 0.7741], ["Zn", 0.5327, 0.5571, 0.852], ["O", 0.0534, 0.3882, 0.547], ["N", 0.7866, 0.6881, 0.3739], ["N", 0.3897, 0.5416, 0.1066], ["O", 0.31, 0.1224, 0.1938], ["Zn", 0.553, 0.5129, 0.1145], ["Nd", 0.9027, 0.2266, 0.6754], ["Zn", 0.287, 0.0221, 0.3299], ["O", 0.4016, 0.8152, 0.6495], ["Zn", 0.4215, 0.1824, 0.4757], ["O", 0.7838, 0.1745, 0.8422], ["Nd", 0.0332, 0.0025, 0.4732], ["Nd", 0.8589, 0.4795, 0.1115], ["Nd", 0.8314, 0.5552, 0.8042], ["O", 0.8909, 0.032, 0.0425], ["O", 0.9124, 0.6055, 0.6085], ["O", 0.2723, 0.5665, 0.3591], ["Zn", 0.9238, 0.6584, 0.2829], ["Nd", 0.0726, 0.9756, 0.0894], ["Zn", 0.8085, 0.971, 0.6304], ["N", 0.4089, 0.0255, 0.441], ["O", 0.1409, 0.1265, 0.3787], ["Nd", 0.6631, 0.7541, 0.2415], ["O", 0.9087, 0.756, 0.8053], ["N", 0.5448, 0.4162, 0.7848], ["O", 0.7039, 0.9327, 0.7625], ["Zn", 0.2563, 0.8115, 0.1597], ["N", 0.217, 0.7757, 0.0258], ["Nd", 0.1113, 0.0535, 0.7972], ["N", 0.3145, 0.2761, 0.9681], ["O", 0.011, 0.3753, 0.0437], ["Nd", 0.5822, 0.5933, 0.481], ["N", 0.4854, 0.7053, 0.342], ["O", 0.0009, 0.6271, 0.139], ["O", 0.8786, 0.2554, 0.4596], ["Zn", 0.6548, 0.2553, 0.1859], ["Nd", 0.2862, 0.5963, 0.7472], ["Nd", 0.1382, 0.5276, 0.2251], ["Nd", 0.6827, 0.2305, 0.4785], ["O", 0.6821, 0.4276, 0.4979], ["O", 0.1743, 0.6098, 0.5906], ["O", 0.7878, 0.3907, 0.954], ["Zn", 0.5802, 0.8756, 0.0197], ["O", 0.1722, 0.7515, 0.7771], ["Nd", 0.4296, 0.0809, 0.0356], ["Nd", 0.8465, 0.9151, 0.8921], ["O", 0.061, 0.157, 0.111], ["O", 0.1426, 0.8573, 0.5109], ["Zn", 0.0514, 0.503, 0.6509], ["Zn", 0.2096, 0.2195, 0.0915], ["O", 0.8177, 0.2466, 0.1795], ["O", 0.9883, 0.9148, 0.3013], ["Zn", 0.8421, 0.8545, 0.3729], ["Zn", 0.4538, 0.3326, 0.2629], ["Nd", 0.0517, 0.685, 0.9423], ["Nd", 0.3001, 0.7205, 0.4772], ["Zn", 0.4006, 0.6029, 0.2556], ["O", 0.0422, 0.9107, 0.9124], ["N", 0.5439, 0.3534, 0.1285], ["O", 0.8789, 0.8602, 0.5361], ["O", 0.6573, 0.6551, 0.865], ["Zn", 0.3698, 0.958, 0.5861], ["O", 0.4723, 0.9092, 0.9248], ["Nd", 0.5687, 0.7927, 0.7529], ["Zn", 0.8064, 0.7073, 0.5384], ["O", 0.4212, 0.6769, 0.8532], ["O", 0.1681, 0.3384, 0.2281], ["Zn", 0.368, 0.3956, 0.047], ["O", 0.8692, 0.6127, 0.9757], ["O", 0.9529, 0.4474, 0.2899], ["O", 0.9728, 0.0317, 0.6675], ["Zn", 0.3197, 0.6455, 0.0073], ["Zn", 0.4414, 0.4089, 0.6611], ["O", 0.5235, 0.9374, 0.1783], ["N", 0.2788, 0.3854, 0.7083], ["Nd", 0.6291, 0.2943, 0.9295], ["N", 0.7272, 0.8457, 0.0541], ["Nd", 0.9045, 0.2257, 0.9901], ["O", 0.6567, 0.6856, 0.6151], ["O", 0.4104, 0.5528, 0.5683], ["O", 0.2109, 0.5511, 0.9357], ["O", 0.5256, 0.1479, 0.851], ["O", 0.8184, 0.3957, 0.6789], ["Nd", 0.0347, 0.7513, 0.6485], ["Nd", 0.9895, 0.2593, 0.2722], ["Zn", 0.4291, 0.8443, 0.2773], ["Nd", 0.8878, 0.4582, 0.4785], ["O", 0.741, 0.117, 0.6171], ["Nd", 0.2986, 0.8688, 0.86], ["O", 0.0364, 0.2244, 0.8211], ["Zn", 0.6631, 0.4148, 0.6674], ["O", 0.62, 0.1386, 0.0632], ["O", 0.2901, 0.0411, 0.7103], ["Zn", 0.2523, 0.2346, 0.3153], ["Zn", 0.5563, 0.0065, 0.3636], ["Nd", 0.7305, 0.0294, 0.1624], ["O", 0.6305, 0.1506, 0.3198], ["N", 0.2648, 0.8585, 0.3035], ["Nd", 0.3722, 0.2089, 0.7699], ["N", 0.366, 0.3069, 0.3943], ["O", 0.0326, 0.5302, 0.8056]]}, "run_times": ["r²SCAN and HSE06 on the channel in our DFT code, 2 runs (3 to 12 atoms): 24 to 45 s each on 16 vCPUs (AMD EPYC, Intel Xeon).", "melt, quench and vibrations of the glass with PET-MAD, 6 runs (111 atoms): 987 to 1,291 s each on 4 vCPUs (Intel Xeon).", "r²SCAN relaxation of the glass in our DFT code, with no result: 482 s on 16 vCPUs (AMD EPYC).", "r²SCAN relaxation of the glass in our DFT code, 5 runs (111 atoms): 195 to 603 s each on 16 vCPUs (AMD EPYC).", "levels of the glass in our DFT code, once with HSE06 and twice with dielectric-dependent PBE0, 5 runs (111 atoms): 433 to 662 s each on 16 vCPUs (AMD EPYC, Intel Xeon).", "melt and quench of the film with PET-MAD, 16 runs (144 atoms): 1,011 to 2,957 s each on 4 vCPUs (AMD EPYC, Intel Xeon).", "relaxation of the sheet on the film with PET-MAD and D3, 16 runs (180 atoms): 258 to 596 s each on 4 vCPUs (AMD EPYC, Intel Xeon).", "r²SCAN+rVV10 relaxation of the stack in our DFT code, 16 runs (180 atoms): 125 to 251 s each on 16 vCPUs (AMD EPYC)."]}